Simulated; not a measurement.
{"formula": "Ti2GaAl5", "space_group": "Pbam", "property": "plasma frequency and Fermi velocity", "method": {"name": "r²SCAN", "program": "The DFT code and BoltzTraP2 26.3.1", "known_error": "In our tests on 28 metals, its plasma frequencies missed the measured ones by 13% in the median and were mostly too high, most of all in the magnets Fe and FeSn, at 1.7 and 2.6 times the measured."}, "notes": ["BoltzTraP2 interpolated the bands from 2580 irreducible k-points. The sums over the Fermi surface are at 300 K, without spin–orbit coupling. The plasma frequency is Drude's, unscreened. All electrons are taken to have one mean free path λ, which isn't calculated. Correlations that make electrons heavier are left out."], "values": {"plasma_frequency_eV": 5.12, "rms_fermi_velocity_1e5_m_per_s": 5.42, "resistivity_times_mean_free_path_1e-16_ohm_m2": 11.3, "lowest_plasma_frequency_eV": 4.77, "highest_plasma_frequency_eV": 5.37, "resistivity_times_mean_free_path_along_best_axis_1e-16_ohm_m2": 10.9, "resistivity_times_mean_free_path_along_worst_axis_1e-16_ohm_m2": 12.1}, "structure": {"cell": {"a": 5.577, "b": 11.169, "c": 3.954}, "sites": [["Ti", "4g", 0.2506, 0.1248, 0], ["Ga", "2b", 0, 0, 0.5], ["Al", "2d", 0, 0.5, 0.5], ["Al", "4g", 0.2491, 0.3742, 0], ["Al", "4h", 0.0009, 0.2501, 0.5]], "relaxed_in": "r²SCAN", "starting_structure": "a calculated one from the Alexandria database"}, "ground_state": {"method": "r²SCAN", "program": "dft", "energy_above_hull_meV_per_atom": 40, "magnetic_order": "none"}, "notes_on_the_results": {"notes": ["The plasma frequency is 5.37 eV along a, 5.21 along b and 4.77 along c, with a root mean square of 5.12. On their own k-mesh, these sums have 0.53 states per eV and atom at the Fermi level.", "The resistivity times λ is 10.9 × 10⁻¹⁶ Ω m² along a, 11.0 along b and 12.1 along c, with a harmonic mean of 11.3."]}, "run_times": {"this_property": ["r²SCAN single point with band energies, 10 runs (16 atoms, 180 k-points): from 7 s (bands at 64 k-points) to 28 s (bands at 1,290 k-points) on 16 vCPUs, summing to 2.9 min.", "BoltzTraP2, band interpolation and Boltzmann transport, 5 runs (16 atoms): from 8 s (9 bands, 64 irreducible k-points) to 58 s (11 bands, 2,580 irreducible k-points) on 4 vCPUs (AMD EPYC), summing to 1.7 min.", "Together these used 54 vCPU-minutes."]}}